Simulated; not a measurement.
{"formula": "Ba3SnO4", "space_group": "Pmn2_1", "property": "electronic permittivity and Born charges", "method": {"name": "HSE06 perturbation theory, with the ions held, on the structure from r²SCAN", "program": "dft", "known_error": "In our tests of HSE06 on 19 crystals without moments, the electronic permittivity was typically 2% from the measured one, and at worst 35% too low."}, "notes": ["Those differ slightly, which adds to the error of any difference between the runs, and can by itself fail a check.", "The indices and the reflectance, at normal incidence, hold well below the gap and above the vibrations, and the polarisability is by Clausius and Mossotti's relation. A single permittivity is a mean over directions, and the single index and the reflectance follow from the mean electronic permittivity. The principal indices are listed lowest first, and the birefringence is their spread.", "Tensors have x along a and y in the plane of a and b, and a Born tensor is that of the atom at its site's listed position, with a row for each direction of the field. An element's sites are numbered in the structure's order.", "The values leave out spin–orbit coupling.", "The remaining notes are on the crystal's structure and ground state.", "The gap in r²SCAN is typically 20 to 30% too narrow, by our tests."], "caution": "Some of these results are doubtful; see the notes after them.", "values": {"electronic_permittivity": 4.34, "refractive_index": 2.08, "principal_refractive_indices": [2.042, 2.044, 2.162], "birefringence": 0.12, "reflectance_below_the_gap": 0.123, "electronic_polarisability_Å3_per_formula_unit": 20.4, "electronic_permittivity_tensor": [[4.68, 0, 0], [0, 4.18, 0], [0, 0, 4.17]], "born_charges_e": [{"site": "Ba1", "mean": 2.83, "tensor": [[3.25, 0, 0], [0, 2.61, -0.05], [0, -0.01, 2.63]]}, {"site": "Ba2", "mean": 2.76, "tensor": [[2.76, 0.1, 0.05], [0.12, 2.76, 0.02], [0.11, -0.01, 2.74]]}, {"site": "Sn", "mean": 2.27, "tensor": [[3.0, 0, 0], [0, 1.89, -0.05], [0, -0.09, 1.93]]}, {"site": "O1", "mean": -2.47, "tensor": [[-2.2, 0, 0], [0, -3.35, -0.03], [0, 0.37, -1.86]]}, {"site": "O2", "mean": -2.47, "tensor": [[-2.2, 0, 0], [0, -1.85, 0.23], [0, -0.14, -3.35]]}, {"site": "O3", "mean": -2.84, "tensor": [[-3.69, -0.21, 0.23], [0.01, -2.42, 0.01], [0.01, 0, -2.42]]}]}, "structure": {"cell": {"a": 10.451, "b": 5.561, "c": 5.574}, "sites": [["Ba", "2a", 0, 0.2431, 0], ["Ba", "4b", 0.2506, 0.7486, 0.0081], ["Sn", "2a", 0, 0.7514, 0.5087], ["O", "2a", 0, 0.1163, 0.4806], ["O", "2a", 0, 0.7357, 0.8742], ["O", "4b", 0.2491, 0.2394, 0.022]], "relaxed_in": "r²SCAN", "starting_structure": "a calculated one from the Alexandria database"}, "ground_state": {"method": "r²SCAN", "program": "dft", "energy_above_hull_meV_per_atom": 74, "magnetic_order": "none"}, "notes_on_the_results": {"notes": ["The field's k-mesh was a little too coarse. So HSE06's response is corrected by two thirds of the change that r²SCAN shows from that mesh to a converged one, since HSE06's electronic permittivity changed by about that share in our tests. Uncorrected, the mean electronic permittivity is 4.25.", "The structure's stability wasn't tested in HSE06. In r²SCAN a vibration at Γ is imaginary, at 136i cm⁻¹.", "The remaining notes are on the crystal's structure and ground state.", "The crystal's relaxation moved far from the starting structure."]}, "run_times": {"this_property": ["HSE06 single point (16 atoms, 8 k-points): 13 s on 16 vCPUs (AMD EPYC).", "HSE06 DFPT permittivity and Born charges with their ground state (16 atoms, 8 k-points): 8.9 min on 16 vCPUs (AMD EPYC).", "r²SCAN DFPT permittivity and Born charges with their ground state (16 atoms, 8 k-points): 2.5 min on 4 vCPUs (AMD EPYC).", "r²SCAN DFPT permittivity and Born charges with their ground state (16 atoms, 36 k-points, further k-points of its own for the field's response): 34 s on 16 vCPUs (AMD EPYC).", "Together these used 2.8 vCPU-hours."]}}